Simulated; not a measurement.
{"formula": "IrP3", "space_group": "Im-3", "property": "point defect", "of": {"defect": "As on P's site"}, "method": {"name": "r²SCAN supercell at one k-point, searched from several starting structures in PBEsol, corrected for its size, and set against HSE06's band edges", "program": "VASP 6.6.1, with our DFT code for the band edges and the permittivity, and pydefect 0.10.1 for the correction", "known_error": "This sort of defect wasn't checked systematically, but donors' levels deeper than 0.1 eV were 0.4 eV from measured ones on average, and anion vacancies' 0.6 eV; formation energies were 0.5 eV off for Schottky and Frenkel pairs, nearly all in halides, and a like calculation of neutral oxygen vacancies was 0.8 eV off."}, "notes": ["An electron that might trap itself beside it wasn't sought. Only the nearest neighbours are listed, so longer bonds may be left out."], "caution": "The crystal's structure or ground state is in some doubt; see the notes after the results.", "values": {"host_band_gap_eV": 0.72, "stable_charges": [0], "transition_levels": [], "formation_energy_with_fermi_level_at_valence_band_top_eV": {"0": 0.19, "-2": 2.12}, "formation_energy_with_fermi_level_in_mid_gap_eV": 0.19, "growth_for_these_energies": {"favours_the_defect": "most", "chemical_potentials_from_elements_at_0_K_eV": {"As": -0.16, "P": -0.5}, "in_equilibrium_with": ["solid IrAs₃ from the Materials Project"]}}, "structure": {"cell": {"a": 8.043}, "sites": [["Ir", "8c", 0.25, 0.25, 0.25], ["P", "24g", 0, 0.1392, 0.3542]], "relaxed_in": "r²SCAN", "starting_structure": "a calculated one from the Materials Project"}, "ground_state": {"method": "r²SCAN", "program": "our DFT code", "energy_above_hull_meV_per_atom": 0, "magnetic_order": "none"}, "notes_on_the_results": {"notes": ["Charges from +2 to −2 were calculated, in a supercell of 64 atoms whose images lie 11.4 Å apart. There, at one mean-value k-point, away from Γ, VASP relaxed 15 defect structures with PBEsol, and then, with r²SCAN, the best at each charge that the defect held. A relaxation stops, often at its first step in the second functional, once it is predicted to gain under 4 meV more in the first or 8 meV in the second, and that gain is counted. One that runs out of steps may have up to 50 meV left. The size correction (after Kumagai and Oba) uses a static permittivity of 15.9.", "Aligned by the mean electrostatic potential, HSE06's valence-band top lies 0.25 eV below r²SCAN's, and its conduction-band bottom 0.16 eV above r²SCAN's, whose gap is 0.31 eV with the supercell's settings. These values leave out spin–orbit coupling, which widens the ground state's gap by 0.06 eV. Unless it is said below, a deep level stays put while those edges move, so its depth changes by that edge's shift.", "The defect is neutral at every Fermi level, with no level in the gap. No negative state was found to be stable in the gap (though the crossing (0/−2) lies only 0.24 eV inside the conduction band).", "At a charge of 0, it has 2 P at 2.30 to 2.41 Å and 2 Ir at 2.42 Å, where P had 2 P at 2.24 to 2.35 Å and 2 Ir at 2.35 Å.", "At a charge of −2 it or the atoms near it can rearrange, but the best such structure that was found misses being stable by 0.49 eV where it comes nearest: it has 1 P at 2.23 Å and 2 Ir at 2.44 Å, where P had 2 P at 2.24 to 2.35 Å and 2 Ir at 2.35 Å (of which 1 P is now 3.54 Å away), and lies 1.2 Å off the site.", "The remaining notes are on the crystal's structure and ground state.", "In r²SCAN, a gap as narrow as this crystal's is often half the real one, or less."]}, "run_times": {"this_property": ["Our DFT code, r²SCAN single point (16 atoms, 32 k-points): 8 s on 4 vCPUs (AMD EPYC).", "Our DFT code, HSE06 single point with band energies (16 atoms, 4×4×4 k-mesh, bands at 2 k-points): 63 s on 16 vCPUs (AMD EPYC).", "Our DFT code, r²SCAN single point with band energies (16 atoms, 5×5×5 k-mesh, bands at 4 k-points): 10 s on 4 vCPUs (AMD EPYC).", "Our DFT code, r²SCAN DFPT Γ-point phonons, permittivity and Born charges with their ground state (16 atoms, 6×6×6 k-mesh, further k-points of its own for the field's response): 79 s on 16 vCPUs (AMD EPYC).", "pydefect, finite-size charge corrections, 14 runs: 2 to 3 s each on 4 vCPUs (AMD EPYC), summing to 34 s.", "Its runs, timed or not, include those on the perfect crystal, and any on an element, but not those behind its hull of competing phases."]}}